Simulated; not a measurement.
{"formula": "Tl2UI4F2", "space_group": "C2/m", "property": "magnetic ground state among collinear orders", "method": {"name": "r²SCAN+U (U = 1 eV on uranium)", "program": "dft", "known_error": "On oxides and halides of Ce and uranium we have tested it on only two measured magnets, which are too few to give its error."}, "notes": ["The moments are spins alone, and a site's is that within a sphere whose radius is about 0.4 of its atom's shortest bond.", "The values with spin–orbit coupling rest on a further run, with no atom moved and the spins started along c. All the others leave it out. A small change in an actinide's spin doesn't show that the coupling matters little.", "The moments on uranium are the spins alone, without the orbital moment, which opposes the spin and is usually as large or larger. The real moments on uranium, and their order, may be quite different, or they may vanish.", "In our tests on UO₂, CeO₂ and CeF₃, the gap in r²SCAN+U was about 1 to 3 eV too narrow (against the measured gaps in Chen and Kaltsoyannis, J. Phys. Chem. C 126, 11426, 2022; Lukens et al., Chemical Science, 2023; and Itoh et al., Journal of Luminescence, 2009).", "With spin–orbit coupling a gap in r²SCAN+U is usually too narrow, so it needn't be nearer the real one than the gap without."], "caution": "Some of these results are doubtful; see the notes after them.", "values": {"magnetic_order": "ferromagnetic", "kind_of_order_is_decided_in_this_method": false, "net_moment_μB_per_formula_unit": 2.0, "magnetisation_T": 0.072, "site_moments_μB": {"U": 1.57, "F": -0.04}, "with_spin_orbit": {"sizes_of_spin_moments_μB": {"U": 1.48}, "net_spin_moment_μB_per_formula_unit": 1.91}, "without_it_on_the_same_k_points": {"sizes_of_spin_moments_μB": {"U": 1.57}, "net_spin_moment_μB_per_formula_unit": 2.0}, "list_of_orders": [{"order": "spins opposed in none of the U–U pairs at 6.09 Å and half at 7.56 Å", "energy_meV_per_magnetic_atom": -0.5}, {"order": "spins opposed in none of the U–U pairs at 6.09 Å and all at 7.56 Å", "energy_meV_per_magnetic_atom": -0.3}, {"order": "spins opposed in all of the U–U pairs at 6.09 Å and half at 7.56 Å", "energy_meV_per_magnetic_atom": -0.3}, {"order": "spins opposed in all of the U–U pairs at 6.09 Å and all at 7.56 Å", "energy_meV_per_magnetic_atom": -0.3}, {"order": "parallel spins", "energy_meV_per_magnetic_atom": 0}]}, "structure": {"cell": {"a": 12.453, "b": 8.569, "c": 6.087, "beta": 90.43}, "sites": [["Tl", "4i", 0.3534, 0, 0.2328], ["U", "2a", 0, 0, 0], ["I", "8j", 0.1258, 0.2591, 0.248], ["F", "4i", 0.1192, 0, 0.7733]], "relaxed_in": "r²SCAN+U (U = 1 eV on uranium)", "starting_structure": "a calculated one from the Alexandria database"}, "ground_state": {"method": "r²SCAN+U", "program": "dft", "energy_above_hull_meV_per_atom": 62}, "notes_on_the_results": {"notes": ["By their coarse meshes of k-points, the list's energies can be several meV off.", "The lowest orders that were compared lie within 1 meV per magnetic atom of each other, so in this method the crystal would order only below about 10 K, if at all, unless other pairs of spins couple more strongly.", "The magnetic order is undecided, since the lowest states are too close to rank with confidence. One of them has opposed spins and no net moment, and the values are for another.", "This is the lowest state found from seven collinear starts. The list's distances and energies, per U, are from rougher runs with fewer k-points, on the structure relaxed from parallel spins. With the full k-points, and relaxed only where that promised a gain, the best other state lies within 0.1 meV per U of it. The gap depends on the order: in r²SCAN+U and on the same k-points, another state, with opposed spins and no net moment, has a gap that is 0.06 eV wider. In the rougher runs, an opposed order at −0.3 meV per U has a gap in r²SCAN+U that is 0.11 eV wider than parallel spins'. The list leaves out further states, from +0.2 up.", "The electrons with a U may settle in several states, and this is the lowest that a search found in this cell."]}}